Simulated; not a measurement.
{"series": "On β-ZrF₄(-111), MCl₃ hands one Cl to one Zr atom, and leaves with one of the surface's halogen atoms", "what_changes": "the central atom M", "about": "These values are gathered from the members' own records, and the series may have further members that aren't given here. A pair of members is compared in the methods that have both. The methods disagree on it if two put it in opposite orders, each by more than any stated margin, and it's otherwise too close to tell if one is within that margin. Signs are counted likewise. A percentage is null where the mean size is within the margin. Agreement between methods doesn't show that they're right.", "quantities": [{"quantity": "the barrier from the lowest earlier minimum on the surface to the saddle, in eV", "methods_and_checks": ["A model of a step in thermal atomic layer etching. Materials and reagents are varied systematically, so this pair needn't be a known or workable etch. A star marks what is bound to the surface. Each gas is the one written molecule, though some would condense or form dimers, as those of Al and Ga do strongly. Plane-wave PAW DFT on slabs in the DFT code, with no zero-point terms. A learned potential proposed the structures, r²SCAN+rVV10 converged them, and any other method is a single point on those. This sort missed our check against the temperatures at which chlorosilanes begin to exchange Cl for F on fluoride powders, which tests only an order. Over 14 cases, the path's highest point over the free reagent in r²SCAN+rVV10 put 16 of 22 like pairs (73%) in the measured order, where the mark was 75% and chance gives 50%. No other reagent or sort of surface was tested. Si(CH₃)₄, which doesn't react, lay above SiCl₄ on 5 of the 5 fluorides that have both values, where the mark was 5 of 6. No single step's measured barrier was found. RPBE has no dispersion term, so can put a state that dispersion binds, as it does a large adsorbed molecule, far too high. The methods' agreement is therefore also counted without it. A search with twice the effort and another seed led DFT to a highest saddle or a product over 0.1 eV lower in 8 of 28 repeated cases (by up to 1.19 eV), and to another sort of outcome in 3. On bare oxides alone, it found a lower one in 4 of 7. "], "members": [{"member": "B", "note": "F* + BCl₃ → Cl* + BFCl₂. B goes to a terminal F of the same Zr atom.", "HSE06-D3(BJ)": 0.52, "rev-vdW-DF2": 0.47, "RPBE": 0.36, "ωB97M-V": 0.46}, {"member": "Ga", "note": "F* + GaCl₃ → Cl* + GaFCl₂. Ga goes to a terminal F of the same Zr atom. The Ga–F bond is already made at the path's start, and its forming may have a barrier. In r²SCAN+rVV10 this path's own products lie 1.2 eV above the saddle. Its own record lists a doubt. It counts from the gas bound at another site.", "r²SCAN+rVV10": 0.62, "HSE06-D3(BJ)": 0.72, "rev-vdW-DF2": 0.65, "RPBE": 0.46, "ωB97M-V": 0.66}]}, {"quantity": "the largest rise on the whole way from the reactants to the products, any desorption included, in eV", "methods_and_checks": ["A model of a step in thermal atomic layer etching. Materials and reagents are varied systematically, so this pair needn't be a known or workable etch. A star marks what is bound to the surface. Each gas is the one written molecule, though some would condense or form dimers, as those of Al and Ga do strongly. Plane-wave PAW DFT on slabs in the DFT code, with no zero-point terms. A learned potential proposed the structures, r²SCAN+rVV10 converged them, and any other method is a single point on those. This sort missed our check against the temperatures at which chlorosilanes begin to exchange Cl for F on fluoride powders, which tests only an order. Over 14 cases, the path's highest point over the free reagent in r²SCAN+rVV10 put 16 of 22 like pairs (73%) in the measured order, where the mark was 75% and chance gives 50%. No other reagent or sort of surface was tested. Si(CH₃)₄, which doesn't react, lay above SiCl₄ on 5 of the 5 fluorides that have both values, where the mark was 5 of 6. No single step's measured barrier was found. RPBE has no dispersion term, so can put a state that dispersion binds, as it does a large adsorbed molecule, far too high. The methods' agreement is therefore also counted without it. A search with twice the effort and another seed led DFT to a highest saddle or a product over 0.1 eV lower in 8 of 28 repeated cases (by up to 1.19 eV), and to another sort of outcome in 3. On bare oxides alone, it found a lower one in 4 of 7. "], "members": [{"member": "B", "note": "F* + BCl₃ → Cl* + BFCl₂. B goes to a terminal F of the same Zr atom. ", "HSE06-D3(BJ)": 0.52, "rev-vdW-DF2": 0.47, "RPBE": 0.75, "ωB97M-V": 0.46}, {"member": "Ga", "note": "F* + GaCl₃ → Cl* + GaFCl₂. Ga goes to a terminal F of the same Zr atom. The Ga–F bond is already made at the path's start, and its forming may have a barrier. In r²SCAN+rVV10 this path's own products lie 1.2 eV above the saddle. Its own record lists a doubt. It counts from the gas bound at another site.", "r²SCAN+rVV10": 1.8, "HSE06-D3(BJ)": 1.75, "rev-vdW-DF2": 1.42, "RPBE": 0.87, "ωB97M-V": 1.82}]}, {"quantity": "the saddle's energy from the gas, in eV", "methods_and_checks": ["A model of a step in thermal atomic layer etching. Materials and reagents are varied systematically, so this pair needn't be a known or workable etch. A star marks what is bound to the surface. Each gas is the one written molecule, though some would condense or form dimers, as those of Al and Ga do strongly. Plane-wave PAW DFT on slabs in the DFT code, with no zero-point terms. A learned potential proposed the structures, r²SCAN+rVV10 converged them, and any other method is a single point on those. This sort missed our check against the temperatures at which chlorosilanes begin to exchange Cl for F on fluoride powders, which tests only an order. Over 14 cases, the path's highest point over the free reagent in r²SCAN+rVV10 put 16 of 22 like pairs (73%) in the measured order, where the mark was 75% and chance gives 50%. No other reagent or sort of surface was tested. Si(CH₃)₄, which doesn't react, lay above SiCl₄ on 5 of the 5 fluorides that have both values, where the mark was 5 of 6. No single step's measured barrier was found. RPBE has no dispersion term, so can put a state that dispersion binds, as it does a large adsorbed molecule, far too high. The methods' agreement is therefore also counted without it. A search with twice the effort and another seed led DFT to a highest saddle or a product over 0.1 eV lower in 8 of 28 repeated cases (by up to 1.19 eV), and to another sort of outcome in 3. On bare oxides alone, it found a lower one in 4 of 7. "], "members": [{"member": "B", "note": "F* + BCl₃ → Cl* + BFCl₂. B goes to a terminal F of the same Zr atom.", "r²SCAN+rVV10": -0.09, "HSE06-D3(BJ)": -0.02, "rev-vdW-DF2": 0.08, "RPBE": 0.75, "ωB97M-V": -0.08}, {"member": "Ga", "note": "F* + GaCl₃ → Cl* + GaFCl₂. Ga goes to a terminal F of the same Zr atom. The Ga–F bond is already made at the path's start, and its forming may have a barrier. In r²SCAN+rVV10 this path's own products lie 1.2 eV above the saddle. Its own record lists a doubt.", "r²SCAN+rVV10": -0.56, "HSE06-D3(BJ)": -0.41, "rev-vdW-DF2": -0.14, "RPBE": 0.87, "ωB97M-V": -0.49}], "agreement": {"margin": 0.03, "all methods but RPBE": {"on_each_member's_sign": {"agree": 1, "disagree": 1}, "on_each_pair's_order": {"agree": 1, "disagree": 0}}, "all methods": {"on_each_member's_sign": {"agree": 0, "disagree": 2}, "on_each_pair's_order": {"agree": 0, "disagree": 1}}, "HSE06-D3(BJ) against r²SCAN+rVV10": {"on_each_member's_sign": {"agree": 1, "disagree": 0, "too_close_to_tell": 1}, "on_each_pair's_order": {"agree": 1, "disagree": 0}, "mean_difference": 0.11, "mean_absolute_difference_as_percent_of_the_mean_size": 33.8, "mean_absolute_difference_in_changes_between_members_as_percent_of_their_mean_size": 17.0}, "rev-vdW-DF2 against r²SCAN+rVV10": {"on_each_member's_sign": {"agree": 1, "disagree": 1}, "on_each_pair's_order": {"agree": 1, "disagree": 0}, "mean_difference": 0.295, "mean_absolute_difference_as_percent_of_the_mean_size": 90.8, "mean_absolute_difference_in_changes_between_members_as_percent_of_their_mean_size": 53.2}, "ωB97M-V against r²SCAN+rVV10": {"on_each_member's_sign": {"agree": 2, "disagree": 0}, "on_each_pair's_order": {"agree": 1, "disagree": 0}, "mean_difference": 0.04, "mean_absolute_difference_as_percent_of_the_mean_size": 12.3, "mean_absolute_difference_in_changes_between_members_as_percent_of_their_mean_size": 12.8}, "RPBE against r²SCAN+rVV10": {"on_each_member's_sign": {"agree": 0, "disagree": 2}, "on_each_pair's_order": {"agree": 0, "disagree": 1}, "mean_difference": 1.14, "mean_absolute_difference_as_percent_of_the_mean_size": 349.2, "mean_absolute_difference_in_changes_between_members_as_percent_of_their_mean_size": 125.5}}}, {"quantity": "the adsorption energy, in eV", "methods_and_checks": ["A model of a step in thermal atomic layer etching. Materials and reagents are varied systematically, so this pair needn't be a known or workable etch. A star marks what is bound to the surface. Each gas is the one written molecule, though some would condense or form dimers, as those of Al and Ga do strongly. Plane-wave PAW DFT on slabs in the DFT code, with no zero-point terms. A learned potential proposed the structures, r²SCAN+rVV10 converged them, and any other method is a single point on those. This sort missed our check against the temperatures at which chlorosilanes begin to exchange Cl for F on fluoride powders, which tests only an order. Over 14 cases, the path's highest point over the free reagent in r²SCAN+rVV10 put 16 of 22 like pairs (73%) in the measured order, where the mark was 75% and chance gives 50%. No other reagent or sort of surface was tested. Si(CH₃)₄, which doesn't react, lay above SiCl₄ on 5 of the 5 fluorides that have both values, where the mark was 5 of 6. No single step's measured barrier was found. RPBE has no dispersion term, so can put a state that dispersion binds, as it does a large adsorbed molecule, far too high. The methods' agreement is therefore also counted without it. A search with twice the effort and another seed led DFT to a highest saddle or a product over 0.1 eV lower in 8 of 28 repeated cases (by up to 1.19 eV), and to another sort of outcome in 3. On bare oxides alone, it found a lower one in 4 of 7. "], "members": [{"member": "B", "note": "F* + BCl₃ → Cl* + BFCl₂.", "r²SCAN+rVV10": -0.53, "HSE06-D3(BJ)": -0.53, "rev-vdW-DF2": -0.39, "RPBE": 0.39, "ωB97M-V": -0.54}, {"member": "Ga", "note": "F* + GaCl₃ → Cl* + GaFCl₂. The gas is bound as an adduct, by its Ga to the surface's F. Its own record lists a doubt.", "r²SCAN+rVV10": -1.18, "HSE06-D3(BJ)": -1.13, "rev-vdW-DF2": -0.79, "RPBE": 0.41, "ωB97M-V": -1.16}], "agreement": {"margin": 0.03, "all methods but RPBE": {"on_each_member's_sign": {"agree": 2, "disagree": 0}, "on_each_pair's_order": {"agree": 1, "disagree": 0}}, "all methods": {"on_each_member's_sign": {"agree": 0, "disagree": 2}, "on_each_pair's_order": {"agree": 0, "disagree": 0, "too_close_to_tell": 1}}, "HSE06-D3(BJ) against r²SCAN+rVV10": {"on_each_member's_sign": {"agree": 2, "disagree": 0}, "on_each_pair's_order": {"agree": 1, "disagree": 0}, "mean_difference": 0.025, "mean_absolute_difference_as_percent_of_the_mean_size": 2.9, "mean_absolute_difference_in_changes_between_members_as_percent_of_their_mean_size": 7.7}, "rev-vdW-DF2 against r²SCAN+rVV10": {"on_each_member's_sign": {"agree": 2, "disagree": 0}, "on_each_pair's_order": {"agree": 1, "disagree": 0}, "mean_difference": 0.265, "mean_absolute_difference_as_percent_of_the_mean_size": 31.0, "mean_absolute_difference_in_changes_between_members_as_percent_of_their_mean_size": 38.5}, "ωB97M-V against r²SCAN+rVV10": {"on_each_member's_sign": {"agree": 2, "disagree": 0}, "on_each_pair's_order": {"agree": 1, "disagree": 0}, "mean_difference": 0.005, "mean_absolute_difference_as_percent_of_the_mean_size": 1.8, "mean_absolute_difference_in_changes_between_members_as_percent_of_their_mean_size": 4.6}, "RPBE against r²SCAN+rVV10": {"on_each_member's_sign": {"agree": 0, "disagree": 2}, "on_each_pair's_order": {"agree": 0, "disagree": 0, "too_close_to_tell": 1}, "mean_difference": 1.25, "mean_absolute_difference_as_percent_of_the_mean_size": 146.8, "mean_absolute_difference_in_changes_between_members_as_percent_of_their_mean_size": 103.1}}}, {"quantity": "the reaction energy, in eV", "methods_and_checks": ["A model of a step in thermal atomic layer etching. Materials and reagents are varied systematically, so this pair needn't be a known or workable etch. A star marks what is bound to the surface. Each gas is the one written molecule, though some would condense or form dimers, as those of Al and Ga do strongly. Plane-wave PAW DFT on slabs in the DFT code, with no zero-point terms. A learned potential proposed the structures, r²SCAN+rVV10 converged them, and any other method is a single point on those. This sort missed our check against the temperatures at which chlorosilanes begin to exchange Cl for F on fluoride powders, which tests only an order. Over 14 cases, the path's highest point over the free reagent in r²SCAN+rVV10 put 16 of 22 like pairs (73%) in the measured order, where the mark was 75% and chance gives 50%. No other reagent or sort of surface was tested. Si(CH₃)₄, which doesn't react, lay above SiCl₄ on 5 of the 5 fluorides that have both values, where the mark was 5 of 6. No single step's measured barrier was found. RPBE has no dispersion term, so can put a state that dispersion binds, as it does a large adsorbed molecule, far too high. The methods' agreement is therefore also counted without it. A search with twice the effort and another seed led DFT to a highest saddle or a product over 0.1 eV lower in 8 of 28 repeated cases (by up to 1.19 eV), and to another sort of outcome in 3. On bare oxides alone, it found a lower one in 4 of 7. "], "members": [{"member": "B", "note": "F* + BCl₃ → Cl* + BFCl₂.", "r²SCAN+rVV10": -0.33, "HSE06-D3(BJ)": -0.35, "rev-vdW-DF2": -0.26, "RPBE": -0.19, "ωB97M-V": -0.32}, {"member": "Ga", "note": "F* + GaCl₃ → Cl* + GaFCl₂. Its own record lists a doubt.", "r²SCAN+rVV10": 0.62, "HSE06-D3(BJ)": 0.62, "rev-vdW-DF2": 0.63, "RPBE": 0.68, "ωB97M-V": 0.66}], "agreement": {"margin": 0.03, "all methods but RPBE": {"on_each_member's_sign": {"agree": 2, "disagree": 0}, "on_each_pair's_order": {"agree": 1, "disagree": 0}}, "all methods": {"on_each_member's_sign": {"agree": 2, "disagree": 0}, "on_each_pair's_order": {"agree": 1, "disagree": 0}}, "HSE06-D3(BJ) against r²SCAN+rVV10": {"on_each_member's_sign": {"agree": 2, "disagree": 0}, "on_each_pair's_order": {"agree": 1, "disagree": 0}, "mean_difference": -0.01, "mean_absolute_difference_as_percent_of_the_mean_size": 2.1, "mean_absolute_difference_in_changes_between_members_as_percent_of_their_mean_size": 2.1}, "rev-vdW-DF2 against r²SCAN+rVV10": {"on_each_member's_sign": {"agree": 2, "disagree": 0}, "on_each_pair's_order": {"agree": 1, "disagree": 0}, "mean_difference": 0.04, "mean_absolute_difference_as_percent_of_the_mean_size": 8.4, "mean_absolute_difference_in_changes_between_members_as_percent_of_their_mean_size": 6.3}, "ωB97M-V against r²SCAN+rVV10": {"on_each_member's_sign": {"agree": 2, "disagree": 0}, "on_each_pair's_order": {"agree": 1, "disagree": 0}, "mean_difference": 0.025, "mean_absolute_difference_as_percent_of_the_mean_size": 5.3, "mean_absolute_difference_in_changes_between_members_as_percent_of_their_mean_size": 3.2}, "RPBE against r²SCAN+rVV10": {"on_each_member's_sign": {"agree": 2, "disagree": 0}, "on_each_pair's_order": {"agree": 1, "disagree": 0}, "mean_difference": 0.1, "mean_absolute_difference_as_percent_of_the_mean_size": 21.1, "mean_absolute_difference_in_changes_between_members_as_percent_of_their_mean_size": 8.4}}}]}